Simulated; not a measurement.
{"formula": "Cs3OsH7", "space_group": "Fmm2", "property": "spin–orbit splittings at the band edges", "method": {"name": "r²SCAN with spin–orbit coupling", "program": "dft", "known_error": "In our tests on 11 semiconductors with no atom heavier than tellurium, r²SCAN's split-off energies were typically 5% under the measured ones (in Carrier and Wei, arXiv:cond-mat/0403409), while its gaps are usually too narrow, and its spin splittings have had only one test against measurement (Sakano et al., arXiv:1205.3005)."}, "notes": ["The bands, and so the gap, were made self-consistent with spin–orbit coupling, with no atom moved.", "The remaining notes are on the crystal's structure and ground state.", "The gap in r²SCAN is typically 20 to 30% too narrow, by our tests.", "With spin–orbit coupling a gap in r²SCAN is usually too narrow, so it needn't be nearer the real one than the gap without."], "structure": {"cell": {"a": 9.026, "b": 9.778, "c": 8.857}, "sites": [["Cs", "4a", 0, 0, 0], ["Cs", "8b", 0.25, 0.25, 0.2393], ["Os", "4a", 0, 0, 0.4844], ["H", "4a", 0, 0, 0.675], ["H", "8c", 0, 0.1774, 0.485], ["H", "8d", 0.106, 0, 0.3307], ["H", "8d", 0.1783, 0, 0.539]], "relaxed_in": "r²SCAN", "starting_structure": "a calculated one from the Alexandria database"}, "values": {"r²SCAN_gap_without_the_coupling_eV": 2.52, "r²SCAN_gap_with_the_coupling_eV": 2.4, "valence_top_at": "Γ", "conduction_bottom_at": "Γ", "valence_spin_splitting_meV": 0, "valence_spin_splitting_coefficient_α_eV_Å": "under 0.05", "conduction_spin_splitting_meV": 0, "conduction_spin_splitting_coefficient_α_eV_Å": "under 0.05"}, "ground_state": {"method": "r²SCAN", "program": "dft", "energy_above_hull_meV_per_atom": 0, "magnetic_order": "none"}, "notes_on_the_results": {"notes": ["Without the coupling, neither edge is a threefold level that lies clear of the other bands, so no split-off energy is given.", "Spins at the valence edge: the band's two branches lie within 1 meV of each other. Near Γ they have no splitting that is linear in k, or one with a coefficient under 0.05 eV Å. The fit gives about 0.025, which is too small to be resolved here.", "Spins at the conduction edge: the band's two branches lie within 1 meV of each other. Near Γ they have no splitting that is linear in k, or one with a coefficient under 0.05 eV Å. The fit gives about 0.010, which is too small to be resolved here."]}, "run_times": {"this_property": ["r²SCAN+SOC single point with band energies (11 atoms, 4×4×4 k-mesh, with a search for the band edges over many further k-points): 15 s on 16 vCPUs (AMD EPYC)."]}}